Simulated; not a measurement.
{"formula": "Y5Rh2Zn", "space_group": "I4/mcm", "property": "relaxed structure and formation energy", "method": {"name": "r²SCAN", "program": "dft", "known_error": "On alloys and other crystals with few anions or none in our tests, it missed measured formation enthalpies by 0.05 eV per atom and volumes by 1.5% on average. Its competing phases and elements may have used any of our builds. Put on one zero, their energies agreed within 0.13 meV per atom in nine of ten, but about one magnetic run in fifty ended in another state."}, "notes": ["A learned potential took the relaxation's first steps, and DFT finished it. No distortion of lower symmetry was looked for, except any that an order of spins or orbitals brings, so the crystal may be unstable against one.", "The hull is built from a list of measured and predicted phases of these elements, in the same method. Most of those were relaxed by a learned potential and then loosely by DFT, which in a few left the potential's cell as it was.", "In our tests the cohesive energies of 22 transition metals missed by 0.4 eV per atom on average, and a compound carries its elements' errors in proportion.", "The states at the Fermi level are averaged over about 0.1 eV.", "A label such as Y1 counts that element's sites, in the structure's order.", "The formation energy is relative to hcp Y (ferromagnetic in r²SCAN, unlike the real metal; the moments lower that metal by about 40 meV per Y atom), fcc Rh and hcp Zn.", "Our list of phases has no other structure of this formula, so none was compared."], "caution": "Some of these results are doubtful; see the notes after them.", "structure": {"cell": {"a": 7.669, "c": 13.351}, "sites": [["Y", "4c", 0, 0, 0], ["Y", "16l", 0.1615, 0.6615, 0.139], ["Rh", "8h", 0.3614, 0.8614, 0], ["Zn", "4a", 0, 0, 0.25]], "relaxed_in": "r²SCAN", "before_relaxation": {"source": "a calculated one from the Alexandria database", "space_group": "I4/mcm", "cell": {"a": 7.704, "c": 13.368}, "sites": [["Y", "4c", 0, 0, 0], ["Y", "16l", 0.1619, 0.6619, 0.1392], ["Rh", "8h", 0.3622, 0.8622, 0], ["Zn", "4a", 0, 0, 0.25]]}}, "values": {"formation_energy_eV_per_atom": -0.573, "energy_above_hull_meV_per_atom": 24, "cohesive_energy_eV_per_atom": 4.69, "band_gap_eV": 0.0, "states_at_fermi_level_per_eV_per_atom": 0.69, "unenhanced_sommerfeld_coefficient_mJ_per_K2_per_mol_of_atoms": 1.63, "density_g_per_cm3": 6.05, "volume_Å3_per_atom": 24.54, "magnetic_order": "ferromagnetic", "kind_of_order_is_decided_in_this_method": false, "net_moment_μB_per_formula_unit": 0.34, "dimensions_of_bonding": 3, "is_polar": false, "nearest_neighbours_Å": {"Y–Rh": 2.85, "Y–Zn": 3.24}, "neighbours": {"Y1": "4 Rh at 2.97 Å, 2 Zn at 3.34 Å and 8 Y at 3.42 Å", "Y2": "3 Rh (1 at 2.85 and 2 at 2.96 Å), 2 Zn at 3.24 Å and 4 Y (2 at 3.42, 1 at 3.50 and 1 at 3.53 Å)", "Rh": "8 Y (2 at 2.85, 4 at 2.96 and 2 at 2.97 Å) and 1 Rh at 3.01 Å", "Zn": "10 Y (8 at 3.24 and 2 at 3.34 Å)"}, "lowest_mixture_of_other_formulas": [{"formula": "Y7Rh3", "space_group": "Pnma", "share_of_atoms": 0.417, "formation_energy_eV_per_atom": -0.613, "structure_is_by_analogy": true}, {"formula": "Y5Rh3", "space_group": "P4/ncc", "share_of_atoms": 0.333, "formation_energy_eV_per_atom": -0.737, "structure_is_by_analogy": true}, {"formula": "YZn", "space_group": "Pm-3m", "share_of_atoms": 0.25, "formation_energy_eV_per_atom": -0.386}], "energy_above_that_mixture_meV_per_atom": 24}, "notes_on_the_results": {"notes": ["The magnetic order is undecided, since a rougher run with opposed spins, which are slight within the atomic spheres, ended near or below parallel spins and wasn't followed up. DFT often gives a metal weak moments that the real one lacks, so this one's may not be real."]}, "run_times": {"relaxation_and_ground_state": ["The learned potential PET-MAD, first guess at the structure, which DFT may not use (16 atoms): 12 s on 4 vCPUs (AMD EPYC).", "r²SCAN single point, 2 runs (16 atoms): 15 s (5×5×5 k-mesh, light settings) and 21 s (3×3×3 k-mesh, spin-polarised) on 4 vCPUs (AMD EPYC).", "r²SCAN single point, 8 runs (16 atoms, spin-polarised): from 14 s to 57 s (both of those: 5×5×5 k-mesh, light settings) on 16 vCPUs, summing to 4.1 min.", "r²SCAN relaxation (16 atoms, 5×5×5 k-mesh, spin-polarised, 5 steps): 25 s on 16 vCPUs (AMD EPYC).", "r²SCAN single point with band energies (16 atoms, 245 k-points, bands at 70 k-points, spin-polarised): 46 s on 16 vCPUs (AMD EPYC).", "Together these used 88 vCPU-minutes."]}}